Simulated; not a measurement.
{"formula": "Cr2AlC", "space_group": "P6_3/mmc", "property": "core-level shift in X-ray photoemission", "of": {"line": "Al 2p", "reference": "aluminium, in space group 225"}, "method": {"name": "r²SCAN without spin–orbit coupling, with a core electron lifted to the Fermi level on one atom in a supercell of 96 atoms, and the valence electrons relaxed (ΔSCF). Our own script subtracts the reference crystal's result", "program": "VASP 6.6.1", "known_error": "Our only tests on magnets were ten lines of Fe, Co, Ni, NiO, Co₃Sn₂S₂, CuBi₂O₄ and VN (to which r²SCAN gives moments), of which divalent Cu's lay 1.5 eV below the measured one, and the others from 0.7 below to 0.4 above, while in ionic oxides without moments most lines were about 1 eV too high."}, "notes": ["The spins were started in the crystal's antiferromagnetic order. The reference, aluminium, is calculated with no moments allowed, so any shift includes what the moments themselves do.", "A positive shift is a higher binding energy than the reference's. The initial-state part is from the level's depth in the ground state, and the screening part is positive where the hole is screened less well than in the reference. Satellites, vibrations and surfaces are left out.", "The level's depth is from the crystal's own cell, and the screening part from two runs of the supercell with the same settings, with the hole and without. There the hole's atom is a species of its own, and the others may have softer PAW files.", "The reference was calculated at its measured structure.", "The remaining notes are on the crystal's structure and ground state.", "r²SCAN can give a metal moments that are too large, or that the real one lacks, and can choose the wrong order."], "caution": "The crystal's structure or ground state is in some doubt; see the notes after the results.", "structure": {"cell": {"a": 2.852, "c": 12.795}, "sites": [["Cr", "4f", "1/3", "2/3", 0.5857], ["Al", "2c", "1/3", "2/3", 0.25], ["C", "2a", 0, 0, 0]], "relaxed_in": "r²SCAN", "starting_structure": "a calculated one from the Materials Project"}, "values": {"binding_energy_from_the_fermi_level_eV": 72.24, "binding_energy_shift_eV": -0.46, "initial_state_part_eV": -0.75, "screening_part_eV": 0.29, "counted_from": "the Fermi level", "reference_counted_from": "the Fermi level"}, "ground_state": {"method": "r²SCAN", "program": "our DFT code", "energy_above_hull_meV_per_atom": 0, "magnetic_order": "antiferromagnetic"}, "notes_on_the_results": {"notes": ["The remaining notes are on the crystal's structure and ground state.", "In its magnetic order, a distortion strains the crystal by up to 0.2% and shifts atoms by up to 0.04 Å, which is averaged out in the structure that is given."]}, "run_times": {"this_property": ["VASP, r²SCAN ground state with its core levels, 2 runs: 12 s (1 atom, 23×23×23 k-mesh) and 14 min (16 atoms, 504 k-points, spin-polarised) on 16 vCPUs (AMD EPYC).", "VASP, r²SCAN ΔSCF core-level binding energy from a ground state and a core-hole run, 2 runs: 77 s (27 atoms, 4×4×4 k-mesh) and 67 min (96 atoms, 24 k-points, spin-polarised) on 16 vCPUs (AMD EPYC).", "Together these used 22 vCPU-hours.", "Its runs, timed or not, include those on its reference."]}}